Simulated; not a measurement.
{"formula": "Cs2KEuCl6", "space_group": "Fm-3m", "property": "magnetic ground state among collinear orders", "method": {"name": "r²SCAN+rVV10", "program": "dft", "known_error": "On compounds whose moments are Eu's in our tests, it told rightly whether a magnet has a net moment or is an antiferromagnet in 40 of 65, gave a net moment to 25 of the 51 antiferromagnets, and gave moments to all 6 that have no magnetic order. Its competing phases and elements may have used any of our builds. Put on one zero, their energies agreed within 0.13 meV per atom in nine of ten, but about one magnetic run in fifty ended in another state."}, "notes": ["The moments are spins alone, and a site's is that within a sphere whose radius is about 0.4 of its atom's shortest bond.", "r²SCAN puts Eu's filled 4f levels too high, which narrows the gap of a compound of divalent Eu or closes it, and its volume can be 5% too small. It also binds trivalent Eu too weakly, by about 0.6 eV for each Eu atom beyond its usual error, in our test against measurement.", "Beside the open 4f shell of trivalent Ce, Eu or Yb, the gap in r²SCAN+rVV10 usually opens at the 4f levels, and was 4 to 8 times too narrow in our tests on five oxides."], "caution": "Some of these results are doubtful; see the notes after them.", "values": {"magnetic_order": "ferromagnetic", "kind_of_order_is_decided_in_this_method": false, "net_moment_μB_per_formula_unit": 6.0, "magnetisation_T": 0.2, "site_moments_μB": {"Eu": 6.1, "Cl": -0.03}, "list_of_orders_from_another_structure_or_filling": [{"order": "parallel spins", "energy_meV_per_magnetic_atom": 0}, {"order": "spins opposed in 1/3 of the Eu–Eu pairs at 7.87 Å", "energy_meV_per_magnetic_atom": 0.1}, {"order": "spins opposed in all of the Eu–Eu pairs at 7.87 Å", "energy_meV_per_magnetic_atom": 0.2}]}, "structure": {"cell": {"a": 11.167}, "sites": [["Cs", "8c", 0.25, 0.25, 0.25], ["K", "4a", 0, 0, 0], ["Eu", "4b", 0.5, 0.5, 0.5], ["Cl", "24e", 0.2617, 0, 0]], "relaxed_in": "r²SCAN+rVV10", "starting_structure": "a calculated one from the Materials Project"}, "ground_state": {"method": "r²SCAN+rVV10", "program": "dft", "energy_above_hull_meV_per_atom": 24}, "notes_on_the_results": {"notes": ["By their coarse meshes of k-points, the list's energies can be several meV off.", "The runs in the list of orders had another structure, spin state or filling of the orbitals than the ground state, so their energies don't measure the coupling of its spins.", "Its Eu has a moment of about 6 μB, which marks it as trivalent, or nearly so. The real trivalent ion has no moment in its ground state, since its orbital moment, which is left out here, cancels its spin. r²SCAN+rVV10 also puts its one empty majority-spin 4f level at or just above the Fermi level, which closes any real gap or makes it far too narrow.", "The magnetic order is undecided, since the lowest states are too close to rank with confidence. One of them has opposed spins and no net moment, and the values are for another. The spins lie 7.9 Å or more apart and hardly couple, so they would be paramagnetic at all but the lowest temperatures.", "This is the lowest state found from ten collinear starts. The list's distances and energies, per Eu, are from rougher runs with fewer k-points, on one structure close to the final one. With the two compared states relaxed and with the full k-points, the best other state lies 0.1 meV per Eu higher. In the rougher runs, an opposed order at +0.2 meV per Eu has a gap in r²SCAN+rVV10 that is 0.12 eV wider than parallel spins'.", "Parallel spins gain 272 meV per Eu on leaving the crystal's symmetry, under which the electrons share a degenerate level's orbitals equally. That comes from filling some of those orbitals rather than others, together with the distortion, and mostly from the filling if the atoms hardly move.", "Spin–orbit coupling, which the search of orders leaves out, splits an f shell's levels by itself, so the real crystal may gain nothing by distorting.", "A distortion to a lower symmetry strains the crystal by up to 0.6% and shifts atoms by up to 0.04 Å, which is averaged out in the structure that is given."]}}